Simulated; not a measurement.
{"formula": "ZnN2F2", "space_group": "P-3m1", "property": "band gap under pressure", "method": {"name": "r²SCAN+rVV10, from cells of slightly less and more volume with the shape and atoms relaxed, at 0 K", "program": "dft", "known_error": "In our tests of r²SCAN on nine mostly stiff crystals without moments, the gap's dE/d ln V was on average 1.0 eV from the measured one and its dE/dP 7 meV per GPa, though a soft crystal's error per GPa can be many times that."}, "notes": ["Its molecules, chains or layers are only weakly bound to one another, so the modulus, and any slope per GPa, is rough.", "The remaining notes are on the crystal's structure and ground state.", "The gap in r²SCAN+rVV10 is typically 20 to 30% too narrow, by our tests."], "structure": {"cell": {"a": 3.159, "c": 7.86}, "sites": [["Zn", "1a", 0, 0, 0], ["N", "2c", 0, 0, 0.4305], ["F", "2d", "1/3", "2/3", 0.1193]], "relaxed_in": "r²SCAN+rVV10", "starting_structure": "a calculated one from the Alexandria database"}, "values": {"gap_slope_with_pressure_meV_per_GPa": 103, "gap_slope_with_log_volume_eV": -2.15, "least_direct_gap_slope_with_log_volume_eV": -2.15, "hydrostatic_bulk_modulus_GPa": 20.9}, "ground_state": {"method": "r²SCAN+rVV10", "program": "dft", "energy_above_hull_meV_per_atom": 75, "band_gap_eV": 5.51, "magnetic_order": "none"}, "notes_on_the_results": {"notes": ["With 2% less and more volume (steps of 0.02 in ln V), and the shape and atoms relaxed, the pressure changes by +0.46 and −0.37 GPa, which is a bulk modulus of 20.9 GPa. Each 1% of volume changes a by 0.09% and c by 0.83%.", "The r²SCAN+rVV10 gap changes by +45 meV when squeezed and by −41 meV when stretched, so dE/d ln V is −2.15 eV and dE/dP is 102.9 meV per GPa.", "The gap stays direct, so the least direct gap has nearly the same slope.", "The remaining notes are on the crystal's structure and ground state.", "The crystal's relaxation began in space group C2/m with 5 atoms in the primitive cell, and ended within 0.03 Å of the higher symmetry of space group P-3m1."]}, "run_times": {"this_property": ["r²SCAN+rVV10 relaxation in a fixed cell, 9 runs (5 atoms, 576 k-points): from 7 s (1 step) to 11 s (3 steps) on 16 vCPUs (AMD EPYC), summing to 77 s.", "r²SCAN+rVV10 single point with band energies, 3 runs (5 atoms, 120 k-points, bands at 104 k-points): 7 s each on 4 vCPUs (AMD EPYC), summing to 21 s.", "Together these used 22 vCPU-minutes."]}}